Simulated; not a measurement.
{"series": "Exchange of hydroxide, oxide or water for C₂H₅NO₂, to give Ge(IV) with n × glycinate, at a net charge of −1", "what_changes": "the number of ligands, n", "about": "These values are gathered from the members' own records, and the series may have further members that aren't given here. A pair of members is compared in the methods that have both. The methods disagree on it if two put it in opposite orders, each by more than any stated margin, and it's otherwise too close to tell if one is within that margin. Signs are counted likewise. A percentage is null where the mean size is within the margin. Agreement between methods doesn't show that they're right.", "quantities": [{"quantity": "log₁₀ K of exchange, with 12 outer waters", "methods_and_checks": ["Single points in def2-TZVPD and SMD water, with any CCSD(T) in a local approximation (DLPNO) and near its basis limit, on B3LYP-D4's structures and vibrations of the lowest forms that a learned potential proposed, at 25 °C. Any CCSD(T) has ωB97M-V's outer waters. All methods share their arrangements, which scatter by about 6 kJ/mol a solute, so small differences between members may be chance. We found too few measured constants of this sort to check it. As a rough guide, this is the check of our binding constants. Against 553 binding constants that were measured, or follow from measured constants, ωB97M-V's values with 12 outer waters were 2.5 powers of ten off on average (50% of their mean size), with a mean error of +1.8."], "members": [{"member": "n = 1", "note": "[Ge(OH)₅]⁻ + C₂H₅NO₂ ⇌ [Ge(C₂H₄NO₂)(OH)₄]⁻ + H₂O.", "ωB97M-V": 5.3, "PBE0-D3(BJ)": 4.1, "r²SCAN-D4": 4.6, "CCSD(T)": 3.5}, {"member": "n = 2", "note": "[Ge(C₂H₄NO₂)(OH)₄]⁻ + C₂H₅NO₂ ⇌ [Ge(C₂H₄NO₂)₂(OH)₃]⁻ + H₂O.", "ωB97M-V": -3.2, "PBE0-D3(BJ)": -3.1, "r²SCAN-D4": -5.2, "CCSD(T)": -2.9}], "agreement": {"margin": 0.5, "all methods": {"on_each_member's_sign": {"agree": 2, "disagree": 0}, "on_each_pair's_order": {"agree": 1, "disagree": 0}}, "PBE0-D3(BJ) against ωB97M-V": {"on_each_member's_sign": {"agree": 2, "disagree": 0}, "on_each_pair's_order": {"agree": 1, "disagree": 0}, "mean_difference": -0.55, "mean_absolute_difference_as_percent_of_the_mean_size": 15.3, "mean_absolute_difference_in_changes_between_members_as_percent_of_their_mean_size": 15.3}, "r²SCAN-D4 against ωB97M-V": {"on_each_member's_sign": {"agree": 2, "disagree": 0}, "on_each_pair's_order": {"agree": 1, "disagree": 0}, "mean_difference": -1.35, "mean_absolute_difference_as_percent_of_the_mean_size": 31.8, "mean_absolute_difference_in_changes_between_members_as_percent_of_their_mean_size": 15.3}, "CCSD(T) against ωB97M-V": {"on_each_member's_sign": {"agree": 2, "disagree": 0}, "on_each_pair's_order": {"agree": 1, "disagree": 0}, "mean_difference": -0.75, "mean_absolute_difference_as_percent_of_the_mean_size": 24.7, "mean_absolute_difference_in_changes_between_members_as_percent_of_their_mean_size": 24.7}}}, {"quantity": "log₁₀ K of exchange, with no outer waters", "methods_and_checks": ["Single points in def2-TZVPD and SMD water, with any CCSD(T) in a local approximation (DLPNO) and near its basis limit, on B3LYP-D4's structures and vibrations of the lowest forms that a learned potential proposed, at 25 °C. Each species' form was chosen by ωB97M-V, allowing for outer waters, and so needn't be its lowest without them, or in another method. We found too few measured constants of this sort to check it. As a rough guide, this is the check of our binding constants. Against 553 binding constants that were measured, or follow from measured constants, ωB97M-V's values with no outer waters were 9.3 powers of ten off on average (185% of their mean size), with a mean error of +9.3."], "members": [{"member": "n = 1", "note": "[Ge(OH)₅]⁻ + C₂H₅NO₂ ⇌ [Ge(C₂H₄NO₂)(OH)₄]⁻ + H₂O.", "ωB97M-V": 4.2, "PBE0-D3(BJ)": 3.5, "r²SCAN-D4": 3.4, "LC-ωPBE-D3(BJ)": 3.9, "CCSD(T)": 2.5}, {"member": "n = 2", "note": "[Ge(C₂H₄NO₂)(OH)₄]⁻ + C₂H₅NO₂ ⇌ [Ge(C₂H₄NO₂)₂(OH)₃]⁻ + H₂O.", "ωB97M-V": 0.2, "PBE0-D3(BJ)": 0.5, "r²SCAN-D4": -0.3, "LC-ωPBE-D3(BJ)": 0.4, "CCSD(T)": 0.4}], "agreement": {"margin": 0.5, "all methods": {"on_each_member's_sign": {"agree": 1, "disagree": 0, "too_close_to_tell": 1}, "on_each_pair's_order": {"agree": 1, "disagree": 0}}, "PBE0-D3(BJ) against ωB97M-V": {"on_each_member's_sign": {"agree": 1, "disagree": 0, "too_close_to_tell": 1}, "on_each_pair's_order": {"agree": 1, "disagree": 0}, "mean_difference": -0.2, "mean_absolute_difference_as_percent_of_the_mean_size": 22.7, "mean_absolute_difference_in_changes_between_members_as_percent_of_their_mean_size": 25.0}, "r²SCAN-D4 against ωB97M-V": {"on_each_member's_sign": {"agree": 1, "disagree": 0, "too_close_to_tell": 1}, "on_each_pair's_order": {"agree": 1, "disagree": 0}, "mean_difference": -0.65, "mean_absolute_difference_as_percent_of_the_mean_size": 29.5, "mean_absolute_difference_in_changes_between_members_as_percent_of_their_mean_size": 7.5}, "LC-ωPBE-D3(BJ) against ωB97M-V": {"on_each_member's_sign": {"agree": 1, "disagree": 0, "too_close_to_tell": 1}, "on_each_pair's_order": {"agree": 1, "disagree": 0}, "mean_difference": -0.05, "mean_absolute_difference_as_percent_of_the_mean_size": 11.4, "mean_absolute_difference_in_changes_between_members_as_percent_of_their_mean_size": 12.5}, "CCSD(T) against ωB97M-V": {"on_each_member's_sign": {"agree": 1, "disagree": 0, "too_close_to_tell": 1}, "on_each_pair's_order": {"agree": 1, "disagree": 0}, "mean_difference": -0.75, "mean_absolute_difference_as_percent_of_the_mean_size": 43.2, "mean_absolute_difference_in_changes_between_members_as_percent_of_their_mean_size": 47.5}}}, {"quantity": "the product's shortest bond from the centre to that ligand, in Å", "methods_and_checks": ["B3LYP-D4 in C-PCM water, with no outer waters. Each species' form was chosen by ωB97M-V, allowing for outer waters, and so needn't be its lowest without them, or in another method."], "members": [{"member": "n = 1", "note": "In [Ge(C₂H₄NO₂)(OH)₄]⁻.", "B3LYP-D4": 2.033}, {"member": "n = 2", "note": "In [Ge(C₂H₄NO₂)₂(OH)₃]⁻.", "B3LYP-D4": 1.989}]}]}